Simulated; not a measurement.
{"formula": "C19H15NO3S", "space_group": "P-1", "property": "band gap", "method": {"name": "HSE06, without phonons or spin–orbit coupling, but for the values that name the coupling", "program": "dft", "known_error": ""}, "notes": ["Coordinates of k are in the reciprocal axes of the conventional cell."], "structure": {"cell": {"a": 7.465, "b": 7.887, "c": 12.569, "alpha": 86.8, "beta": 84.09, "gamma": 83.73}, "sites": [["C", "2i", 0.0805, 0.1999, 0.1027], ["C", "2i", 0.1148, 0.3425, 0.1562], ["C", "2i", 0.126, 0.1893, 0.9946], ["C", "2i", 0.1945, 0.4771, 0.1019], ["C", "2i", 0.1899, 0.9117, 0.6265], ["C", "2i", 0.2073, 0.3232, 0.9357], ["C", "2i", 0.2098, 0.6813, 0.2597], ["C", "2i", 0.2346, 0.6271, 0.1527], ["C", "2i", 0.2323, 0.0162, 0.5248], ["C", "2i", 0.2429, 0.4687, 0.9892], ["C", "2i", 0.2521, 0.3158, 0.8242], ["C", "2i", 0.2834, 0.8392, 0.2577], ["C", "2i", 0.2947, 0.4932, 0.4428], ["C", "2i", 0.2976, 0.9599, 0.3402], ["C", "2i", 0.32, 0.7548, 0.0913], ["C", "2i", 0.3257, 0.6008, 0.9275], ["C", "2i", 0.3315, 0.4458, 0.7662], ["C", "2i", 0.3649, 0.7553, 0.977], ["C", "2i", 0.3704, 0.5874, 0.8183], ["H", "2i", 0.0176, 0.0978, 0.1484], ["H", "2i", 0.0785, 0.3482, 0.2414], ["H", "2i", 0.0609, 0.8585, 0.6265], ["H", "2i", 0.1028, 0.0787, 0.9527], ["H", "2i", 0.1284, 0.1225, 0.5128], ["H", "2i", 0.183, 0.9908, 0.6955], ["H", "2i", 0.2233, 0.2039, 0.7851], ["H", "2i", 0.2374, 0.4308, 0.5161], ["H", "2i", 0.2959, 0.8071, 0.6359], ["H", "2i", 0.3628, 0.0677, 0.5224], ["H", "2i", 0.3678, 0.5974, 0.4629], ["H", "2i", 0.3659, 0.4375, 0.6807], ["H", "2i", 0.3815, 0.3991, 0.3956], ["H", "2i", 0.416, 0.9834, 0.1307], ["H", "2i", 0.4375, 0.6899, 0.7755], ["O", "2i", 0.2384, 0.9014, 0.4382], ["O", "2i", 0.356, 0.0977, 0.3216], ["O", "2i", 0.4262, 0.8772, 0.9246], ["N", "2i", 0.3486, 0.8792, 0.1556], ["S", "2i", 0.103, 0.5763, 0.3714]], "relaxed_in": "r²SCAN+rVV10", "starting_structure": "a measured one from the Crystallography Open Database"}, "values": {"band_gap_eV": 2.43, "gap_type": "indirect", "valence_top_at": "zone-boundary point k = (0.5, 0.5, 0)", "conduction_bottom_at": "zone-boundary point k = (0, 0, 0.5)", "least_direct_gap_eV": 2.5, "least_direct_gap_at": "zone-boundary point k = (0.5, 0.5, 0.5)", "band_gap_with_spin_orbit_eV": 2.43}, "ground_state": {"method": "r²SCAN+rVV10", "program": "dft", "energy_above_hull_meV_per_atom": 182, "band_gap_eV": 1.87, "magnetic_order": "none"}, "notes_on_the_results": {"notes": ["Spin–orbit coupling doesn't change the gap in r²SCAN on this structure, and so is taken not to change HSE06's."]}, "run_times": {"this_property": ["HSE06 single point with band energies (78 atoms, 12 k-points, bands at 8 k-points): 53 s on 32 vCPUs (Intel Xeon).", "r²SCAN single point, 2 runs (78 atoms): 17 s (18 k-points) and 25 s (60 k-points) on 16 vCPUs.", "r²SCAN single point with band energies, 2 runs (78 atoms, 18 k-points): 25 s (bands at 54 k-points) and 28 s (bands at 65 k-points) on 16 vCPUs (AMD EPYC).", "r²SCAN+SOC single point with band energies (78 atoms, 18 k-points, with a search for the band edges over many further k-points): 44 s on 16 vCPUs (AMD EPYC).", "Together these used 65 vCPU-minutes.", "Of these, the runs added for a study of the band edges with spin–orbit coupling (methods run: r²SCAN, r²SCAN+SOC) used 37 vCPU-minutes.", "A calculation may also rest on runs that weren't added for it."]}}